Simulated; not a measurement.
{"film": "amorphous Ga–Zn oxide (Ga:Zn = 1:5)", "defect": "none", "method": "Plane-wave PAW DFT in VASP 6.6.1, with the potentials In_d, Ga_d_GW, Zn, O and H, at 450 eV, in a periodic amorphous cell of about 72 metal atoms, made self-consistent at the one k-point (¼, ¼, ¼). Each run begins with a rough one in PBEsol, which in a charged cell gives a BRMIX warning, as it starts from neutral atoms. Every run is a single point at a structure that r²SCAN relaxed in our DFT code, in a cell that a learned potential had quenched. r²SCAN and LAK are meta-GGAs, and HSE06 is a screened hybrid. A shift is a core electron's binding energy, as XPS sees it, less its element's mean in the perfect cell. An initial-state shift has no hole, and is that of the depth of r²SCAN's 1s level, for the metals too. A shift with the hole comes from the cost in total energy of taking an electron from one atom's O 1s, In 3d, Ga 2p or Zn 2p shell and out of the cell, while the valence electrons relax, without spin, and the atoms and the other core electrons are held. That cost less the 1s level's depth is set against its mean over eight O, or two atoms of that metal, drawn at random from the perfect cell, and the difference is added to the initial-state shift. So a cell's drawn atoms of one element have the same mean shift in every method, and the methods' agreement on the metals is partly by construction. The crystals were relaxed in r²SCAN in VASP, and then run likewise. In, Ga and Zn count as bonded to O within 2.65, 2.35 and 2.5 Å, and to H within 2.45, 2.2 and 2.25, and H to O within 1.3.", "film's_making": "The film is modelled by 7 cubic, periodic and stoichiometric cells of 150 atoms, with no surface and no hydrogen of their own. A learned potential cooled each from a melt, at 30 K/ps from 1,900 to 700 K, at no pressure. Most compositions were cooled more slowly, but those like this one then tend to crystallise. 1 more of this film's cells was dropped for beginning to crystallise. r²SCAN relaxed the cells to zero pressure, though a cube keeps a shear stress of about 1 GPa, and aged them: it put a vacancy (neutral, and +2) or a proton at each O, or a hydride beside each metal atom, relaxed, undid that and relaxed again, and kept any form that was over 0.04 eV lower with no O–O or metal–metal bond. A wider search can still find lower ones. A sputtered or ALD film isn't made so, and its structure may differ.", "known_errors": "An initial-state shift can have the wrong sign beside a defect: in our first 450 or so defects, r²SCAN's hole added 0.4 to 1.0 eV at a hydroxyl, and took 0.3 to 1.0 eV from a metal with trapped electrons, 0.2 ± 0.1 from a hydride's metal and 0.1 ± 0.2 from an O beside a vacancy. Beside a charged defect that was alone, with no free carriers, the shifts would be roughly 0.2 eV higher for each positive charge and lower for each negative one, which can be 100% of them, and that isn't added. The few drawn atoms leave the zero of the shifts with a hole unsure by about 0.04 eV, or 8% of a shift of 0.5 eV. In five defects' cells, a cutoff of 600 eV or four k-points moved r²SCAN's shifts by at most 0.01 eV, or 2% of their mean size. Between gases, such shifts were within about 5% of those of PySCF with all electrons, though each metal had only two or three gases. No larger cell was tried, and no second code has repeated a film.", "lab_check": "Against hydroxyls' measured O 1s shifts in eight crystalline hydroxides and oxyhydroxides, r²SCAN's were 14% (0.16 eV) off on average, mostly too small, which passes our bar of 25%. LAK's and HSE06's were 12% off. In amorphous InGaZnO₄, ZnGa₂O₄ and ZnAl₂O₄, seven separations of O 1s from a metal's line, less the same in that metal's own oxide, were 92% (0.23 eV) off in r²SCAN, which misses that bar, though the sources themselves scatter by 0.1 to 0.3 eV. The shifts of metal–metal bonds in GaSe and InSe had the right sign and were 33% too small, but are too few for a test. No shift at a vacancy or a hydride was checked.", "summary_of": "XPS shifts", "density_g/cm³": 5.27, "cells": 7, "the Ga 2p shift of an atom drawn at random, with the hole, in eV": {"values": 14, "mean": {"r²SCAN": 0.05, "LAK": 0.05, "HSE06": 0.05}, "standard_deviation": {"r²SCAN": 0.15, "LAK": 0.16, "HSE06": 0.16}, "least": {"r²SCAN": -0.29, "LAK": -0.3, "HSE06": -0.31}, "most": {"r²SCAN": 0.21, "LAK": 0.21, "HSE06": 0.21}}, "the O 1s shift of an atom drawn at random, with the hole, in eV": {"values": 56, "mean": {"r²SCAN": 0.11, "LAK": 0.11, "HSE06": 0.11}, "standard_deviation": {"r²SCAN": 0.31, "LAK": 0.31, "HSE06": 0.33}, "least": {"r²SCAN": -0.54, "LAK": -0.53, "HSE06": -0.56}, "most": {"r²SCAN": 0.91, "LAK": 0.92, "HSE06": 0.98}, "mean_by_the_atom's_neighbours,_or_for_a_hydroxyl's_H_by_its_O's": {"Ga2Zn (3 values)": {"r²SCAN": 0.42, "LAK": 0.45, "HSE06": 0.45}, "GaZn2 (6 values)": {"r²SCAN": -0.1, "LAK": -0.09, "HSE06": -0.11}, "GaZn3 (22 values)": {"r²SCAN": 0.23, "LAK": 0.23, "HSE06": 0.23}, "Zn4 (24 values)": {"r²SCAN": -0.01, "LAK": -0.02, "HSE06": -0.02}}}, "the Zn 2p shift of an atom drawn at random, with the hole, in eV": {"values": 14, "mean": {"r²SCAN": 0.06, "LAK": 0.06, "HSE06": 0.06}, "standard_deviation": {"r²SCAN": 0.39, "LAK": 0.4, "HSE06": 0.4}, "least": {"r²SCAN": -0.69, "LAK": -0.7, "HSE06": -0.7}, "most": {"r²SCAN": 0.88, "LAK": 0.91, "HSE06": 0.89}, "mean_by_the_atom's_neighbours,_or_for_a_hydroxyl's_H_by_its_O's": {"3 O (3 values)": {"r²SCAN": 0.64, "LAK": 0.66, "HSE06": 0.67}, "4 O (10 values)": {"r²SCAN": -0.1, "LAK": -0.1, "HSE06": -0.1}}}, "the binding energy of O 1s less Ga 2p's, less the same in crystalline β-Ga₂O₃, in eV": {"values": 7, "mean": {"r²SCAN": -0.18, "LAK": -0.17, "HSE06": -0.21}, "standard_deviation": {"r²SCAN": 0.07, "LAK": 0.09, "HSE06": 0.09}, "least": {"r²SCAN": -0.28, "LAK": -0.31, "HSE06": -0.35}, "most": {"r²SCAN": -0.06, "LAK": -0.02, "HSE06": -0.06}}, "the binding energy of O 1s less Zn 2p's, less the same in crystalline ZnO, in eV": {"values": 7, "mean": {"r²SCAN": -0.3, "LAK": -0.29, "HSE06": -0.29}, "standard_deviation": {"r²SCAN": 0.09, "LAK": 0.1, "HSE06": 0.1}, "least": {"r²SCAN": -0.42, "LAK": -0.4, "HSE06": -0.41}, "most": {"r²SCAN": -0.13, "LAK": -0.11, "HSE06": -0.12}}}